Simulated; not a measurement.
{"formula": "Mg6HfS8", "space_group": "Fm-3m", "property": "Seebeck coefficient against doping and temperature", "of": {"carriers": "holes"}, "method": {"name": "Boltzmann equation at a constant relaxation time, on HSE06's bands with spin–orbit coupling, as our own script fitted them to its levels and r²SCAN's", "program": "The DFT code and BoltzTraP2 26.3.1", "known_error": "In our only tests with gaps over 1 eV in r²SCAN, on three oxides and TiCoSb, whose gaps reach 2.2 eV, it fell short of all 14 measured coefficients, typically by a third."}, "notes": ["BoltzTraP2 interpolated the bands from 77 k-points that symmetry leaves distinct, and misses further points near the edges by about 1 meV.", "Each mass is that of one parabolic band with as many holes and the same conductivity or Seebeck coefficient.", "While one sign of carrier conducts, the coefficient depends on how the relaxation time changes with energy, and not on its length. The second set of values has scattering in proportion to the density of states, which in doped crystals missed measurements by more, nearly always falling short, and sometimes had the wrong sign.", "Doping only moves the Fermi level in the static crystal's bands, which is crude at 10²¹ per cm³. Phonon drag and polarons are left out, and whether the crystal can be so doped or so heated isn't calculated.", "The remaining notes are on the crystal's structure and ground state.", "The gap in r²SCAN is typically 20 to 30% too narrow, by our tests."], "values": {"net_doping_per_cm3": [1e+18, 1e+19, 1e+20, 1e+21], "seebeck_coefficient_microvolt_per_K": {"300 K": [606, 408, 218, 82], "600 K": [707, 509, 314, 141], "900 K": [761, 563, 366, 179]}, "seebeck_coefficient_with_scattering_by_density_of_states_microvolt_per_K": {"300 K": [548, 351, 166, 44], "600 K": [644, 446, 252, 92], "900 K": [703, 505, 309, 134]}, "conductivity_over_relaxation_time_1e18_per_ohm_m_s": {"300 K": [0.021, 0.21, 2.1, 19], "600 K": [0.02, 0.2, 2.0, 19], "900 K": [0.019, 0.19, 1.8, 18]}, "fermi_level_below_the_valence_band_top_eV": {"300 K": [-0.12, -0.06, 0.01, 0.14], "600 K": [-0.29, -0.17, -0.05, 0.12], "900 K": [-0.49, -0.31, -0.13, 0.08]}, "conductivity_mass_in_electron_masses": {"300 K": [1.3, 1.3, 1.4, 1.5], "600 K": [1.4, 1.4, 1.4, 1.5], "900 K": [1.5, 1.5, 1.5, 1.6]}, "seebeck_mass_in_electron_masses": {"300 K": [2.4, 2.4, 2.4, 2.8], "600 K": [2.6, 2.6, 2.6, 2.8], "900 K": [2.6, 2.6, 2.7, 2.6]}, "highest_power_factor_over_relaxation_time_1e10_W_per_m_K2_s": {"300 K": 13, "600 K": 37, "900 K": 56}, "doping_at_that_power_factor_per_cm3": {"300 K": 1e+21, "600 K": 1e+21, "900 K": 1e+21}, "seebeck_coefficient_at_that_power_factor_microvolt_per_K": {"300 K": 82, "600 K": 141, "900 K": 179}, "with_a_coefficient_of_at_least_100_microvolt_per_K": {"highest_power_factor_over_relaxation_time_1e10_W_per_m_K2_s": {"300 K": 13}, "doping_at_that_power_factor_per_cm3": {"300 K": 6e+20}, "seebeck_coefficient_at_that_power_factor_microvolt_per_K": {"300 K": 101}}, "gap_of_these_bands_eV": 3.3}, "structure": {"cell": {"a": 10.428}, "sites": [["Mg", "24d", 0, 0.25, 0.25], ["Hf", "4a", 0, 0, 0], ["S", "8c", 0.25, 0.25, 0.25], ["S", "24e", 0.2441, 0, 0]], "relaxed_in": "r²SCAN", "starting_structure": "a calculated one, made by putting other elements into a structure from the Materials Project or the Crystallography Open Database and relaxing it with the learned potential PET-OMat"}, "ground_state": {"method": "r²SCAN", "program": "dft", "energy_above_hull_meV_per_atom": 10, "magnetic_order": "none"}, "notes_on_the_results": {"notes": ["The bands are r²SCAN's, corrected by a fit to HSE06's own levels at 33 k-points. Near the edges the fit misses a point that is left out of it by about 4 meV, on average.", "The bands have a gap of 3.30 eV, against a gap of 2.71 eV in r²SCAN with spin–orbit coupling.", "Within 0.3 eV of their top, the valence bands have maxima at Γ (one valley, shared by 2 bands) and at Γ (one valley, 0.17 eV lower).", "The highest power factor is sought among the dopings of 10¹⁷ to 10²¹ per cm³ that give the coefficient the carriers' own sign, and leave the Fermi level within 0.5 eV of the gap. At 300, 600 and 900 K it is still rising at one of those limits. At 300 K its coefficient is under 100 μV/K in size, so the carriers' own conduction of heat would leave a poor thermoelectric."]}, "run_times": {"this_property": ["r²SCAN+SOC single point with band energies, 4 runs (15 atoms, 3×3×3 k-mesh): from 9 s (bands at 10 k-points) to 23 s (bands at 59 k-points) on 16 vCPUs, summing to 57 s.", "r²SCAN+SOC single point with band energies (15 atoms, 3×3×3 k-mesh, bands at 3 k-points): 12 s on 4 vCPUs (Intel Xeon).", "Gaussian-process model of a hybrid's correction to the bands, 3 runs: 1 s each on 4 vCPUs (Intel Xeon), summing to 3 s.", "HSE06+SOC single point with band energies, 2 runs (15 atoms, 16 k-points, light settings): 74 s (bands at 12 k-points) and 2.3 min (bands at 18 k-points) on 16 vCPUs.", "BoltzTraP2, band interpolation and Boltzmann transport (15 atoms, 15 bands, 77 irreducible k-points): 4 s on 4 vCPUs (Intel Xeon).", "BoltzTraP2, band interpolation and search for valleys (15 atoms, 15 bands, 77 irreducible k-points): 2 s on 4 vCPUs (Intel Xeon).", "Together these used 73 vCPU-minutes."]}}